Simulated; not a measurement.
{"formula": "LiClO4·3H2O", "space_group": "P6_3mc", "property": "lattice thermal conductivity", "of": {"temperature_K": 300}, "method": {"name": "the phonons' Boltzmann equation with three-phonon, four-phonon and isotope scattering, and wave-like tunnelling between branches, on forces from r²SCAN+rVV10", "program": "The DFT code, phono3py 4.13 and FourPhonon 1.3, with our own scripts for the force constants", "known_error": "In our tests near 300 K, some in PBEsol, crystals that were too anharmonic for this method or had imaginary modes came out at 0.3 to 4 times the measured value."}, "notes": ["An element's sites are numbered in the order in which the structure lists them.", "Wavevectors q are in the reciprocal axes of the conventional cell.", "The remaining notes are on the crystal's structure and ground state.", "The gap in r²SCAN+rVV10 is typically 20 to 30% too narrow, by our tests."], "caution": "Some of these results are doubtful; see the notes after them.", "structure": {"cell": {"a": 7.566, "c": 5.254}, "sites": [["Li", "2a", 0, 0, 0], ["H", "12d", 0.0653, 0.3345, 0.2561], ["Cl", "2b", "1/3", "2/3", 0.7268], ["O", "2b", "1/3", "2/3", 0.4525], ["O", "6c", 0.1227, 0.8773, 0.2499], ["O", "6c", 0.4375, 0.5625, 0.8218]], "relaxed_in": "r²SCAN+rVV10", "starting_structure": "a measured one from the Crystallography Open Database"}, "values": {"conductivity_W_per_m_K": null}, "ground_state": {"method": "r²SCAN+rVV10", "program": "dft", "energy_above_hull_meV_per_atom": 9, "magnetic_order": "none"}, "notes_on_the_results": {"notes": ["The conductivity isn't settled, since the calculation gives its phonons a mean width of 46.9% of their frequencies, counting none as over 100%, which is too wide for the method, whose limit is 8%. That width may be the method's error, since the crystal has stiff bonds, with phonons up to 3749 cm⁻¹, and where such bonds swing, as in a molecular ion, this method can overstate four-phonon scattering. Without four-phonon scattering, whose calculated rates are unsure once they are so high, the mean width would be 4.9%. The fitted force constants give no imaginary phonon.", "Much of the heat would pass by tunnelling between modes, which this method overestimates in a crystal of weakly bound layers, chains or molecules. The solution itself came to 2.14 W/(m K), as a mean over directions. That and the figures below may be far off, and count as no values. In our tests, crystals that were too anharmonic mostly came out at 0.4 to 0.9 times their measured conductivities, but CuI at 4 times. The force constants were fitted to the forces in 48 randomly displaced supercells, with Born charges found by perturbation theory with r²SCAN.", "By direction, the solution came to 2.50 W/(m K) in the plane of a and b, and 1.42 along c. The lowest isn't settled, since much of it is tunnelling between modes, which this method overestimates across weakly bound layers or chains. The middle principal value, 2.50, may be too high, since 80% of it is tunnelling between modes, which this method overestimates across weakly bound chains or molecules.", "The heat capacity is 2.68 MJ/(m³ K). In displacements as large as classical thermal motion's, the cubic forces are 17% of the harmonic ones. The strongest bonds set that figure, which says little of a loosely held atom. Over all the modes, most of which carry little heat, the phonons' widths are on average 46.9% of their frequencies, and would be 4.9% without four-phonon scattering. Four-phonon collisions make 50% of the scattering of those that carry the heat.", "Half of the heat is carried by phonons below 60 cm⁻¹, and nine tenths below 177, in a spectrum that reaches 3749 and whose widest gap runs from 1691 to 3653. Half is carried by free paths of over 3.5 nm, in modes that hold 1.1% of the heat capacity. Half is carried by phonons that are faster than 2.4 km/s, and half by those that live longer than 1.5 ps. These medians follow whichever modes still carry the heat, so more scattering can raise them.", "By frequency, 28% of the heat is carried below 40 cm⁻¹, and from there, in steps of 20 cm⁻¹, the shares are 22, 17, 6, 5, 8, 3, 1 and 5%, with 4% above 200. By branch, counted from the lowest at each wavevector, the first 6 carry 17, 22, 25, 3, 3 and 1%, and the other 84 together 28%.", "These are the 8 modes with the largest shares of the heat on this mesh of 175 wavevectors, each with its number of equivalent wavevectors, its frequency, speed and lifetime, and their joint share: branch 3 at q = (1/5, 0, 0), ×6, 53 cm⁻¹, 3.9 km/s, 3.8 ps, 11.0%; branch 3 at q = (1/5, 0, 1/7), ×12, 60 cm⁻¹, 4.0 km/s, 1.6 ps, 8.1%; branch 2 at q = (1/5, 0, 0), ×6, 30 cm⁻¹, 2.8 km/s, 4.4 ps, 6.3%; branch 1 at q = (1/5, 0, 1/7), ×12, 35 cm⁻¹, 2.5 km/s, 2.8 ps, 5.4%; branch 2 at q = (1/5, 0, 1/7), ×12, 35 cm⁻¹, 2.1 km/s, 3.5 ps, 5.1%; branch 1 at q = (1/5, 0, 0), ×6, 23 cm⁻¹, 2.2 km/s, 3.8 ps, 3.6%; branch 13 at q = (1/5, 0, 2/7), ×12, 121 cm⁻¹, 3.7 km/s, 0.72 ps, 2.2%; branch 2 at q = (1/5, 1/5, 1/7), ×12, 54 cm⁻¹, 2.4 km/s, 1.2 ps, 1.9%. The modes nearest Γ also stand for the longer waves that the mesh misses, so their shares, and those of the lowest frequencies, depend on the mesh. The four-phonon rates are sampled at random, so the lifetime and share of a mode that is scattered mostly that way can be far off.", "It would be 46% higher without four-phonon scattering, the same with one isotope of each element, and the same by relaxation times, which treat every collision as resisting the flow. Tunnelling between modes gives 75% of it, or 1.6 W/(m K), which is left out of the shares of the heat above. Our own correction for the longest sound waves, which phono3py's mesh samples poorly, gives 4% of the conductivity. In grains of 100 nm, whose walls scatter every phonon, it is 2.10 W/(m K), or 98% as much. That includes 1.6 W/(m K) of tunnelling, which was calculated again with the walls' scattering added to the modes' widths. Of the heat in those grains, tunnelling aside, half is carried below 60 cm⁻¹ and nine tenths below 185, and the lowest three branches carry 62%. Tunnelling isn't calculated again for the mean values without four-phonon scattering and with one isotope of each element, but is held at 1.6 W/(m K).", "By the fitted force constants, the lowest optical mode at Γ is 74 cm⁻¹, moving the atoms mostly along c, with 75% of its kinetic energy on O (51% on O2 and 18% on O3) and 14% on Cl; and the lowest mode of the waves that double the cell, at M, is 53 cm⁻¹, moving the atoms mostly along c, with 78% of its kinetic energy on O (69% on O2) and 11% on Li. A mode can be low because its atoms are heavy, so these shares needn't show which atom is held most loosely.", "At 300 K its phonons are strongly damped. Heat then also shifts their frequencies, which is left out, and can change the value by a third or more. The widths and the four-phonon share may be too high, and the conductivity too low, since the crystal has stiff bonds, with phonons up to 3749 cm⁻¹, and where such bonds swing, as in a molecular ion, this method can overstate four-phonon scattering. Hydrogen's zero-point motion is large, and its effect on the force constants is left out. In our test, r²SCAN gave LiH 1.5 times its measured conductivity, and NaH 3 times a pressed pellet's.", "A separate calculation of its harmonic spectrum, by frozen waves, found no imaginary mode at its own wavevectors.", "The remaining notes are on the crystal's structure and ground state.", "Its volume ends 7% smaller than in the measured structure from which it began. The calculation leaves out thermal and zero-point expansion."]}, "run_times": {"this_property": ["Drawing of randomly displaced supercells: 3 s on 4 vCPUs (AMD EPYC).", "r²SCAN+rVV10 single point, 52 runs: from 5 s (90 atoms, 4 k-points) to 22 s (150 atoms, 2×2×2 k-mesh) on 16 vCPUs, summing to 8.2 min.", "r²SCAN DFPT permittivity and Born charges with their ground state (30 atoms, 45 k-points, further k-points of its own for the field's response): 9 s on 16 vCPUs (AMD EPYC).", "phono3py and FourPhonon, phonon Boltzmann transport with three-phonon scattering and randomly sampled four-phonon processes, after a fit of force constants to given forces (30 atoms, 175 three-phonon q-points): 3.9 min on 16 vCPUs (AMD EPYC).", "Together these used 3.3 vCPU-hours."]}}